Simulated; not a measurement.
{"formula": "CsKNaBi", "space_group": "P-3m1", "property": "relaxed structure and formation energy", "method": {"name": "r²SCAN+rVV10", "program": "dft"}, "notes": ["A learned potential took the relaxation's first steps, and DFT finished it. No distortion of lower symmetry was looked for, except any that an order of spins or orbitals brings, so the crystal may be unstable against one.", "The hull is built from a list of measured and predicted phases of these elements, in the same method. Most of those were relaxed by a learned potential and then loosely by DFT, which in a few left the potential's cell as it was.", "Without spin–orbit coupling, which lowers free atoms of Tl, Pb, Bi and Po, the cohesive energy is too high.", "The formation energy is relative to bcc Cs, bcc K, bcc Na and rhombohedral Bi.", "Our list of phases has no other structure of this formula, so none was compared.", "Without spin–orbit coupling, the gap in r²SCAN+rVV10 of a compound of Pb, Bi or Po can be far wider than the real one, as it is in PbTe and Bi₂Te₃.", "With spin–orbit coupling a gap in r²SCAN+rVV10 is usually too narrow, so it needn't be nearer the real one than the gap without."], "caution": "Some of these results are doubtful; see the notes after them.", "values": {"formation_energy_eV_per_atom": -0.528, "energy_above_hull_meV_per_atom": 9, "cohesive_energy_eV_per_atom": 1.87, "band_gap_eV": 0.44, "gap_is_direct": true, "least_direct_gap_eV": 0.44, "density_g_per_cm3": 3.94, "volume_Å3_per_atom": 42.55, "magnetic_order": "none", "formation_energy_with_spin_orbit_eV_per_atom": -0.521, "band_gap_with_spin_orbit_eV": 0.0, "states_at_fermi_level_with_spin_orbit_per_eV_per_atom": null, "dimensions_of_bonding": 3, "is_polar": false, "nearest_neighbours_Å": {"Na–Bi": 3.33, "K–Bi": 3.7, "Cs–K": 3.88}, "neighbours": {"Cs": "1 K at 3.88 Å, 4 Bi (3 at 3.94 and 1 at 4.25 Å), 3 Cs at 3.96 Å and 3 Na at 4.01 Å", "K": "4 Bi (1 at 3.70 and 3 at 3.77 Å), 3 Na at 3.71 Å, 3 K at 3.84 Å and 1 Cs at 3.88 Å", "Na": "3 Bi at 3.33 Å, 3 K at 3.71 Å and 3 Cs at 4.01 Å", "Bi": "3 Na at 3.33 Å, 4 K (1 at 3.70 and 3 at 3.77 Å) and 4 Cs (3 at 3.94 and 1 at 4.25 Å)"}, "lowest_mixture_of_other_formulas": [{"formula": "KNa2Bi", "space_group": "Fm-3m", "share_of_atoms": 0.5, "formation_energy_eV_per_atom": -0.53, "structure_is_from": "the Materials Project"}, {"formula": "Cs3Bi", "space_group": "Fm-3m", "share_of_atoms": 0.25, "formation_energy_eV_per_atom": -0.538, "structure_is_from": "the Materials Project"}, {"formula": "CsK2Bi", "space_group": "Fm-3m", "share_of_atoms": 0.25, "formation_energy_eV_per_atom": -0.552, "structure_is_from": "the Materials Project"}], "energy_above_that_mixture_meV_per_atom": 9}, "structure": {"cell": {"a": 5.764, "c": 11.834}, "sites": [["Cs", "2d", "1/3", "2/3", 0.0909], ["K", "2d", "1/3", "2/3", 0.4189], ["Na", "2c", 0, 0, 0.2794], ["Bi", "2d", "1/3", "2/3", 0.7315]], "relaxed_in": "r²SCAN+rVV10", "before_relaxation": {"source": "a calculated one from the Open Quantum Materials Database", "space_group": "P-3m1", "cell": {"a": 5.81, "c": 12.109}, "sites": [["Cs", "2d", "1/3", "2/3", 0.0958], ["K", "2d", "1/3", "2/3", 0.4207], ["Na", "2c", 0, 0, 0.2817], ["Bi", "2d", "1/3", "2/3", 0.7303]]}}, "notes_on_the_results": {"notes": ["The values with spin–orbit coupling rest on a further run, with no atom moved. All the others leave it out. Its states at the Fermi level have no value with spin–orbit coupling, since the mesh of k-points doesn't resolve so few.", "With a gap as narrow as this crystal's, r²SCAN+rVV10 can put the wrong valley lowest, as it does in Ge.", "The relaxed crystal is itself among the listed phases, one from OQMD.", "No moments survive from a start with parallel spins.", "The band gap is direct, at Γ.", "With spin–orbit coupling any gap is at most 0.03 eV."], "on_the_method": {"known_error": "On compounds with a large volume per atom in our tests, it missed measured formation enthalpies by 0.06 eV per atom and volumes by 1.7% on average. Its competing phases and elements may have used any of our builds. Put on one zero, their energies agreed within 0.13 meV per atom in nine of ten, but about one magnetic run in fifty ended in another state."}}, "run_times": {"relaxation_and_ground_state": ["The learned potential PET-MAD, first guess at the structure, which DFT may not use (8 atoms): 20 s on 4 vCPUs (AMD EPYC).", "r²SCAN+rVV10 single point, 2 runs (8 atoms): 11 s (75 k-points) and 14 s (36 k-points, spin-polarised) on 4 vCPUs (Intel Xeon).", "r²SCAN+rVV10 relaxation, 2 runs (8 atoms): 5 s (75 k-points, 7 steps) and 14 s (196 k-points, 4 steps) on 16 vCPUs.", "r²SCAN+rVV10 single point with band energies (8 atoms, 72 k-points, bands at 68 k-points): 7 s on 16 vCPUs (Intel Xeon).", "r²SCAN+rVV10 single point with band energies (8 atoms, 72 k-points, bands at 3 k-points): 15 s on 4 vCPUs (Intel Xeon).", "r²SCAN+rVV10+SOC single point with band energies (8 atoms, 75 k-points, bands at 7 k-points): 11 s on 16 vCPUs (Intel Xeon).", "r²SCAN+rVV10+SOC single point with density of states (8 atoms, 75 k-points, 600-point k-mesh for the density of states): 92 s on 16 vCPUs (Intel Xeon).", "Together these used 38 vCPU-minutes."]}}